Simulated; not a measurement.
{"step": "SiC(CH3)(NCH3)2* → Me-amd* + Si*", "abbreviations": {"Me-amd": "N,N'-dimethylacetamidinate, C4H9N2"}, "face": "Ir(111)", "about": "Part of a network of reactions for the thermal atomic layer deposition of Ir on itself. The slab was cut from the crystal at rev-vdW-DF2's lattice (a = 3.859 Å), and is 11.1 Å thick, with its lowest 67% of atoms held. In rev-vdW-DF2's tests of this slab with Cl, CO and an adatom, a finer k-mesh than the energies' moved an energy of adsorption by up to 0.02 eV (1.0%), a wider cell (where the site was the same) by 0.05 eV (2.3%), and more held layers by 0.06 eV (2.9%), where the percentages are of those energies' mean size.", "method": "Plane-wave PAW DFT in our DFT code. rev-vdW-DF2 made the structures and vibrations, from starts that learned potentials proposed, and r²SCAN+rVV10, optB88-vdW and RPBE are single points on those structures. optB88-vdW is close kin to rev-vdW-DF2, so their agreement shows little, and RPBE has no dispersion, so it binds large fragments too weakly. A star marks what is adsorbed. Each fragment is alone in its cell on a clean face, where a film that grows is crowded and rough. Energies are electronic, with no zero-point energy unless they say so. The slab is Ir96, with its lowest 64 atoms held, in a cell of 1.03 nm² by 30 Å, with a dipole correction. Its k-mesh is 2×2 shifted for structures and 3×3 shifted for energies, which are extrapolated from a Gaussian smearing of 0.2 eV. Each energy had a search for lower electronic states. rev-vdW-DF2's also tested for a magnet, and the other methods have spin only where it found one. Wavenumbers are with the slab held still, so by the reduced mass the stretch of a bond to one of its atoms is too low, by up to about half where that atom is much the lighter. Reactants and products are each at their lowest found, and apart, from runs that aren't among those timed here. Atoms count as bonded within 1.22 times the sum of their covalent radii plus 0.1 Å, and hollows of different stacking aren't told apart.", "search": "The learned potential PET-MAD began 18 scans and 40 guesses with the bonds half made, and refined the lowest, which it also tried at 24 other places. Another learned potential climbed from 32 copies of the lowest tops. DFT tried 3 of the lowest paths, and a lower one may exist. Moves between sites and conformers are taken to be faster than the step. One calculator jumped between all these structures, which is the likely cause of any warning on its trajectory's energy.", "known_errors": ["Against 15 barriers of small molecules on Ru, Rh, Ir and NiAl, derived from measurements (three are those of functionals that match molecular beams, one of them RPBE), the mean absolute error was 0.41 eV (46% of the mean size) in rev-vdW-DF2, 0.50 (55%) in r²SCAN+rVV10, 0.35 (39%) in optB88-vdW and 0.16 (18%) in RPBE. On average rev-vdW-DF2 put the 7 from the gas 0.56 eV (77%) too low, the 5 splittings on the surface 0.29 eV (31%) too low and the 3 recombinations 0.28 eV (22%) too high. In rev-vdW-DF2, 29 differences between them of over 0.2 eV (0.87 on average) were 58% off, and 86% had the right sign. So rev-vdW-DF2 missed our pass mark (0.2 eV and 25%, with differences under 50% off and 85% right in sign). RPBE met it. Trends between faces are barely tested. No measured case had a halogen, a precursor or a large ligand, or was on Mo or a silicide.", "A random 162 steps were searched again on PET-MAD alone, about three times as hard and from another seed. In rev-vdW-DF2 its top was over 0.1 eV lower (about 14% of a typical barrier) in 24, and that much higher in 11. Only 10 of the lower ones were converged saddles that lead to the products, and those were at most 0.5 eV lower.", "As a test of the program alone, VASP made r²SCAN+rVV10 single points on the same structures for 1099 steps of smaller fragments without spin. Its barriers differed from our DFT code's by a mean 0.004 eV (0.6% of their mean size), and by at most 0.03."], "outcome": "In DFT a rough band between a minimum of the reactants and one of the products showed no saddle above both, so the top is the highest minimum on it.", "top_above_the_reactants_eV": {"rev-vdW-DF2": 0.0, "r²SCAN+rVV10": 0.0, "optB88-vdW": 0.0, "RPBE": 0.0, "range": "0.00 eV, of values near zero (0.00 eV without RPBE)"}, "reaction_energy_eV": {"rev-vdW-DF2": -2.76, "r²SCAN+rVV10": -2.9, "optB88-vdW": -2.82, "RPBE": -3.04, "range": "0.28 eV, 10% of their mean size (0.14 eV without RPBE)", "signs": "agree"}, "rates": {"about": "By transition-state theory, at kT/h over the highest in free energy of the top and the two sides, with no tunnelling, diffusion or count of equivalent paths. Where two fragments meet, a constant is per site, and is to be multiplied by both coverages. The adsorbate's atoms vibrate harmonically on a rigid slab, with imaginary modes and those under 50 cm⁻¹ raised to that, which understates the entropy of what is loosely bound.", "°C": [200, 300, 400], "forward": "In every method its free energy only falls, so it's at the theory's ceiling of kT/h, about 1e13 per s.", "backward": {"rev-vdW-DF2_zero_point_change_to_the_top_eV": -0.04, "rev-vdW-DF2_prefactor_over_the_top_at_300_°C_per_s": "1.1e+12", "log10_rate_constant_per_s": {"rev-vdW-DF2": [-17.0, -11.9, -8.2], "r²SCAN+rVV10": [-18.5, -13.1, -9.3], "optB88-vdW": [-17.6, -12.4, -8.7], "RPBE": [-19.9, -14.3, -10.3], "range": [2.9, 2.4, 2.1], "range_without_RPBE": [1.5, 1.2, 1.1]}}}, "in_rev-vdW-DF2": {"apart": {"SiC(CH3)(NCH3)2*": "N to 2 Ir (×2); Si to 3 Ir", "Me-amd*": "N to 1 Ir (×2)", "Si*": "Si to 3 Ir"}, "along_the_path": {"before": {"eV_against_the_top_on_the_structures_mesh": 0.0, "parting_C6–Si11_Å": 1.98, "bonded": "N to 2 Ir (×2); Si to 3 Ir"}, "top": {"eV_against_the_top_on_the_structures_mesh": 0.0, "parting_C6–Si11_Å": 1.98, "bonded": "N to 2 Ir (×2); Si to 3 Ir"}, "after": {"eV_against_the_top_on_the_structures_mesh": -2.66, "parting_C6–Si11_Å": 3.84, "bonded": "N to 1 Ir (×2); Si to 3 Ir"}}, "at_the_top": {"bonds_to_the_slab_Å": {"N5–Ir(s)": [2.13, 2.19], "Si11–Ir(s)": [2.25, 2.45, 2.45], "N12–Ir(s)": [2.13, 2.2]}, "own_bonds_Å": {"C1–N5": 1.47, "N5–C6": 1.48, "C6–C7": 1.51, "C6–Si11": 1.98, "C6–N12": 1.48, "N12–C13": 1.47}, "bader_charge_e": 0.52, "bader_charges_e": {"C1": 0.3, "N5": -0.89, "C6": 0.09, "C7": 0.03, "Si11": 1.34, "N12": -0.89, "C13": 0.3}, "work_function_eV": {"clean": 5.75, "with_it": 3.9}, "d_band_centre_of_the_bonded_atoms_when_clean_eV": -2.13, "largest_move_of_a_slab_atom_Å": 0.5, "wavenumbers_cm-1": "113 125 130 144 157 209 219 244 260 276 332 344 368 383 397 469 507 539 632 722 804 990 1025 1064 1066 1074 1084 1104 1135 1201 1356 1373 1376 1383 1385 1410 1415 1443 1446 2833 2839 2935 2937 2944 3001 3003 3018 3033", "structure_Å": "C1 0.00 0.00 2.76; H2 0.79 -0.47 2.14; H3 0.46 0.86 3.27; H4 -0.34 -0.75 3.49; N5 -1.12 0.45 1.92; C6 -2.26 1.00 2.68; C7 -2.26 0.84 4.18; H8 -3.15 1.33 4.61; H9 -1.38 1.34 4.61; H10 -2.26 -0.21 4.51; Si11 -2.26 2.76 1.78; N12 -3.40 0.45 1.92; C13 -4.52 -0.02 2.76; H14 -4.17 -0.78 3.47; H15 -5.31 -0.48 2.13; H16 -4.98 0.84 3.28; Ir(s) -2.26 -0.77 0.49; Ir(s) -0.79 1.62 0.18; Ir(s) -3.75 1.63 0.19; Ir(s) -2.28 4.17 0.02"}}, "notes": ["Another path has a saddle in rev-vdW-DF2, at +0.09 eV from this top."], "run_times": ["a search for a fragment's poses with the learned potential PET-MAD (112 atoms): 1,090 s on 16 vCPUs (AMD EPYC).", "a search for a step's saddles with the learned potential PET-MAD (112 atoms): 1,549 s on 16 vCPUs (Intel Xeon).", "rev-vdW-DF2 search for a saddle and its ends in our DFT code, with the learned potential PET-MAD choosing the steps, 2 runs (112 atoms): 687 to 3,016 s each on 16 vCPUs (AMD EPYC).", "rev-vdW-DF2 relaxation of a slab in our DFT code (96 atoms): 58 s on 16 vCPUs (AMD EPYC).", "rev-vdW-DF2 single point on a slab in our DFT code, with a search for lower electronic states, 3 runs (96 to 112 atoms): 37 to 778 s each on 16 vCPUs (AMD EPYC, Intel Xeon).", "r²SCAN+rVV10 single point on a slab in our DFT code, with a search for lower electronic states, 2 runs (96 to 112 atoms): 257 to 276 s each on 16 vCPUs (AMD EPYC).", "optB88-vdW single point on a slab in our DFT code, with a search for lower electronic states, 2 runs (96 to 112 atoms): 70 to 140 s each on 16 vCPUs (AMD EPYC, Intel Xeon).", "RPBE single point on a slab in our DFT code, with a search for lower electronic states, 2 runs (96 to 112 atoms): 52 to 279 s each on 16 vCPUs (AMD EPYC, Intel Xeon).", "searches for saddles and their ends with a learned potential, and not DFT (112 atoms): 33 s on one shared H100.", "rev-vdW-DF2 force constants of an adsorbate by finite differences in our DFT code, 3 runs (112 atoms): 812 to 4,332 s each on 16 vCPUs (AMD EPYC, Intel Xeon)."]}